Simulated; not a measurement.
{"formula": "Ta2PdPt6", "space_group": "C2/m", "property": "Bader charges", "method": {"name": "r²SCAN, with Bader's analysis of the density", "program": "our DFT code", "known_error": "In our tests on over 100 crystals, our DFT code's and VASP's mean charges of an element differed by 0.01 e in the median, and by about 0.3 e at most, in perchlorates, where our DFT code's match a calculation with all the electrons."}, "notes": ["Sites are numbered by element in the order of the structure's list, and are given only where an element's atoms differ by 0.05 e or more.", "A Bader charge is not an oxidation state: in a salt it's usually smaller, and in an alloy it also counts how the atoms share the space.", "Our own script averages the atoms' charges, and gives any maximum of the density on a bond between two like atoms of a non-metal or metalloid to those atoms.", "Electrons between the atoms, as in an electride, count as an atom's unless the density has a maximum there.", "The values leave out spin–orbit coupling."], "values": {"mean_charges_e": {"Ta": 1.77, "Pd": -0.26, "Pt": -0.55}, "charges_of_unlike_sites_e": {"Pt1": -0.68, "Pt2": -0.53, "Pt3": -0.43}, "mean_basin_volumes_Å3": {"Ta": 11.9, "Pd": 14.3, "Pt": 17.0}}, "structure": {"cell": {"a": 11.991, "b": 3.89, "c": 6.347, "beta": 108.58}, "sites": [["Ta", "4i", 0.4393, 0, 0.6739], ["Pd", "2a", 0, 0, 0], ["Pt", "4i", 0.1019, 0, 0.6644], ["Pt", "4i", 0.2193, 0, 0.3368], ["Pt", "4i", 0.3358, 0, 0.9955]], "relaxed_in": "r²SCAN", "starting_structure": "a calculated one from the Alexandria database"}, "ground_state": {"method": "r²SCAN", "program": "our DFT code", "energy_above_hull_meV_per_atom": 70, "magnetic_order": "none"}, "run_times": {"this_property": ["Our DFT code, r²SCAN single point with Bader charges (9 atoms, 720 k-points): 28 s on 16 vCPUs (Intel Xeon)."]}}